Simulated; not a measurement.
{"formula": "Hf3Zr3Sn2", "space_group": "Pmmm", "property": "optical response and colour of a metal", "method": {"name": "r²SCAN", "program": "dft", "known_error": "In our tests on 21 metals, its reflectance near 633 nm missed the measured one by 4 percentage points in the median, but by 19 to 28 in copper, TiN and AuAl₂, and in an earlier test by 38 in VN."}, "notes": ["The spectrum is that of independent particles, without local fields or spin–orbit coupling. The free electrons' damping isn't calculated, but taken as 0.1 eV. The transitions between bands are smeared by 0.1 eV, and their lifetimes, which would smooth peaks and dips, are left out.", "A reflectance is a flat surface's at normal incidence, and the colour is that of its mirror reflection in daylight. They and ε are means over polarisations. The film is free-standing and has that mean ε, and the sunlight is AM1.5G. The sphere is far smaller than the wavelength, and a value for a range is a mean over photon energy. The dip is the lowest clear local minimum from 390 to 750 nm, and its place is only rough.", "The lowest plasmon is taken as the first energy at which ε₁ rises through zero with an ε₂ under 2, or under 5 if that zero is sharp. The strongest peak of energy loss can lie far higher. Over 8 eV ε₁ often grazes zero, so the plasmon can be many eV wide, and another zero could have counted. Its energy hasn't been tested against measurement."], "values": {"unscreened_plasma_energy_of_free_electrons_eV": 3.58, "least_unscreened_plasma_energy_over_polarisations_eV": 3.49, "polarisation_of_plasmon_and_onset": "none, as they are those of the mean ε", "lowest_plasmon_eV": 16.88, "interband_onset_eV": null, "reflectance_percent": {"450 nm": 51, "550 nm": 47, "633 nm": 55, "650 nm": 60}, "permittivity_at_633_nm": {"ε1": -4.7, "ε2": 13}, "dip_in_reflectance": {"wavelength_nm": 580, "reflectance_percent": 45}, "interband_ε2": {"0.5 eV": 71, "0.75 eV": 53, "1 eV": 44, "1.25 eV": 37, "1.5 eV": 30, "2 eV": 12, "3 eV": 15, "5 eV": 9.8}, "plasmonic_quality_−ε1/ε2_at_633_nm": 0.37, "colour_CIELAB": {"L*": 75, "a*": 4, "b*": -3, "C*": 5}, "sunlight_absorbed_by_an_opaque_piece_percent": 40, "daylight_through_a_10_nm_film_percent": 30, "width_of_hyperbolic_range_eV": 0.0, "absorption_of_a_small_sphere_in_water_um2_per_um3": {"400 to 700 nm": 16, "700 to 1350 nm": 4.4}, "mean_interband_ε2_from_800_to_2500_nm": 45}, "structure": {"cell": {"a": 4.412, "b": 4.436, "c": 8.96}, "sites": [["Hf", "1a", 0, 0, 0], ["Hf", "2r", 0, 0.5, 0.2483], ["Zr", "1c", 0, 0, 0.5], ["Zr", "1f", 0.5, 0.5, 0], ["Zr", "1h", 0.5, 0.5, 0.5], ["Sn", "2s", 0.5, 0, 0.2486]], "relaxed_in": "r²SCAN", "starting_structure": "a calculated one from the Alexandria database"}, "ground_state": {"method": "r²SCAN", "program": "dft", "energy_above_hull_meV_per_atom": 85, "magnetic_order": "none"}, "notes_on_the_results": {"notes": ["The free electrons' plasma energy is 3.58 eV (3.6 along a, 3.7 along b and 3.5 along c). The mean ε₁ first rises through zero at 2.08 eV, but with an ε₂ of 13 that is too damped to count as a plasmon. The lowest zero that is sharp, or has little loss, is the plasmon at 16.88 eV.", "Up to 8 eV, the mean ε₂ of the transitions between bands has a local peak of 17 at 2.6 eV. It is already over 1 at 0.3 eV, the lowest energy that is looked at, so no onset is given. A clear window, in which it stays under 1 just above the plasmon, is looked for only where the plasmon lies under 5 eV.", "At 633 nm, depending on the polarisation, it reflects 57% along a, 57% along b and 53% along c, a contrast of 4 points.", "Between 0.5 and 5 eV, a small sphere of it in water absorbs with its most prominent peak at 2.02 eV, where its cross-section for each volume is 18 μm² per μm³ and ε is −2.6 + 11i for the polarisation that absorbs most. By 5 eV that cross-section has risen further, to 48. The sphere's plasmon needs ε₁ near −3.5 and a small ε₂.", "From 4.90 eV to 5.35 eV, ε₁ is negative for one polarisation and positive for another, and that is the widest of several such stretches. But to count as hyperbolic it has to be larger in size than ε₂ in both, and no such range is 0.05 eV wide. Within that stretch it comes nearest at 5.04 eV, where ε is 0.48 + 9.8i along a, −0.14 + 9.6i along b and −0.52 + 10i along c."]}, "run_times": {"this_property": ["r²SCAN single point with independent-particle optics (8 atoms, 360 k-points, 180-point k-mesh for the optics, 155 bands, k·p interpolation between the k-points): 1.8 min on 4 vCPUs (AMD EPYC)."]}}